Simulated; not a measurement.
{"formula": "MgScON", "space_group": "P4/mmm", "property": "electronic permittivity and Born charges", "method": {"name": "HSE06 perturbation theory, with the ions held, on the structure from r²SCAN", "program": "dft", "known_error": "In our tests of HSE06 on 19 crystals without moments, the electronic permittivity was typically 2% from the measured one, and at worst 35% too low."}, "notes": ["The indices and the reflectance, at normal incidence, hold well below the gap and above the vibrations, and the polarisability is by Clausius and Mossotti's relation. A single permittivity is a mean over directions, and the single index and the reflectance follow from the mean electronic permittivity. The principal indices are listed lowest first, and the birefringence is their spread.", "Tensors have x along a and y in the plane of a and b, and a Born tensor is that of the atom at its site's listed position, with a row for each direction of the field.", "The structure's stability wasn't tested in HSE06.", "The remaining notes are on the crystal's structure and ground state.", "The gap in r²SCAN is typically 20 to 30% too narrow, by our tests."], "caution": "Some of these results are doubtful; see the notes after them.", "structure": {"cell": {"a": 3.112, "c": 4.366}, "sites": [["Mg", "1a", 0, 0, 0], ["Sc", "1d", 0.5, 0.5, 0.5], ["O", "1c", 0.5, 0.5, 0], ["N", "1b", 0, 0, 0.5]], "relaxed_in": "r²SCAN", "starting_structure": "a calculated one from the Open Quantum Materials Database"}, "values": {"electronic_permittivity": 5.44, "refractive_index": 2.33, "principal_refractive_indices": [2.09, 2.444, 2.444], "birefringence": 0.354, "reflectance_below_the_gap": 0.16, "electronic_polarisability_Å3_per_formula_unit": 6.02, "electronic_permittivity_tensor": [[5.97, 0, 0], [0, 5.97, 0], [0, 0, 4.37]], "born_charges_e": [{"site": "Mg", "mean": 2.01, "tensor": [[1.95, 0, 0], [0, 1.95, 0], [0, 0, 2.14]]}, {"site": "Sc", "mean": 3.96, "tensor": [[4.29, 0, 0], [0, 4.29, 0], [0, 0, 3.32]]}, {"site": "O", "mean": -2.49, "tensor": [[-2.09, 0, 0], [0, -2.09, 0], [0, 0, -3.28]]}, {"site": "N", "mean": -3.49, "tensor": [[-4.15, 0, 0], [0, -4.15, 0], [0, 0, -2.17]]}]}, "ground_state": {"method": "r²SCAN", "program": "dft", "energy_above_hull_meV_per_atom": 77, "magnetic_order": "none"}, "notes_on_the_results": {"notes": ["Where the gap without exact exchange is narrow or closed, as it is here, HSE06's electronic permittivity can be far off."]}, "run_times": {"this_property": ["HSE06 single point (4 atoms, 245 k-points): 3 s on 16 vCPUs (AMD EPYC).", "HSE06 DFPT permittivity and Born charges with their ground state (4 atoms, 245 k-points, 1,960-point k-mesh for the field's response in a reduced basis, 3,072-point k-mesh for the sum of the electric susceptibility, 48-point k-mesh for the exact exchange in that response): 93 s on 16 vCPUs (Intel Xeon).", "Together these used 26 vCPU-minutes."]}}